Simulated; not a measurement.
{"formula": "Y2RhIn", "space_group": "P4/mmm", "property": "relaxed structure and formation energy", "method": {"name": "r²SCAN", "program": "dft", "known_error": "On alloys and other crystals with few anions or none in our tests, it missed measured formation enthalpies by 0.05 eV per atom and volumes by 1.5% on average. Its competing phases and elements may have used any of our builds. Put on one zero, their energies agreed within 0.13 meV per atom in nine of ten, but about one magnetic run in fifty ended in another state."}, "notes": ["A learned potential took the relaxation's first steps, and DFT finished it. No distortion of lower symmetry was looked for, except any that an order of spins or orbitals brings, so the crystal may be unstable against one.", "The hull is built from a list of measured and predicted phases of these elements, in the same method. Most of those were relaxed by a learned potential and then loosely by DFT, which in a few left the potential's cell as it was.", "In our tests the cohesive energies of 22 transition metals missed by 0.4 eV per atom on average, and a compound carries its elements' errors in proportion.", "The states at the Fermi level are averaged over about 0.1 eV.", "The formation energy is relative to hcp Y (ferromagnetic in r²SCAN, unlike the real metal; the moments lower that metal by about 40 meV per Y atom), fcc Rh and tetragonal In.", "Our list of phases has no other structure of this formula, so none was compared."], "structure": {"cell": {"a": 3.456, "c": 7.827}, "sites": [["Y", "2g", 0, 0, 0.2143], ["Rh", "1c", 0.5, 0.5, 0], ["In", "1d", 0.5, 0.5, 0.5]], "relaxed_in": "r²SCAN", "before_relaxation": {"source": "a guess, made by putting other elements into a structure that a learned potential had relaxed, and scaling its cell", "space_group": "P4/mmm", "cell": {"a": 3.468, "c": 7.87}, "sites": [["Y", "2g", 0, 0, 0.2164], ["Rh", "1c", 0.5, 0.5, 0], ["In", "1d", 0.5, 0.5, 0.5]]}}, "values": {"formation_energy_eV_per_atom": -0.74, "energy_above_hull_meV_per_atom": 44, "cohesive_energy_eV_per_atom": 4.76, "band_gap_eV": 0.0, "states_at_fermi_level_per_eV_per_atom": 0.55, "unenhanced_sommerfeld_coefficient_mJ_per_K2_per_mol_of_atoms": 1.29, "density_g_per_cm3": 7.03, "volume_Å3_per_atom": 23.37, "magnetic_order": "none", "dimensions_of_bonding": 3, "is_polar": false, "nearest_neighbours_Å": {"Y–Rh": 2.96, "Y–In": 3.31}, "neighbours": {"Y": "4 Rh at 2.96 Å, 4 In at 3.31 Å and 5 Y (1 at 3.36 and 4 at 3.46 Å)", "Rh": "8 Y at 2.96 Å and 4 Rh at 3.46 Å", "In": "8 Y at 3.31 Å and 4 In at 3.46 Å"}, "shortest_distances_of_other_pairs_Å": {"Rh–In": 3.91}, "lowest_mixture_of_other_formulas": [{"formula": "Y11Rh4In9", "space_group": "Cmmm", "share_of_atoms": 0.592, "formation_energy_eV_per_atom": -0.78, "structure_is_from": "Alexandria"}, {"formula": "Y21Rh10In4", "space_group": "I4/mcm", "share_of_atoms": 0.246, "formation_energy_eV_per_atom": -0.734, "structure_is_by_analogy": true}, {"formula": "YRh", "space_group": "Pm-3m", "share_of_atoms": 0.162, "formation_energy_eV_per_atom": -0.874, "structure_is_from": "the Materials Project"}], "energy_above_that_mixture_meV_per_atom": 44}, "notes_on_the_results": {"notes": ["No lower state came from starting with parallel or opposed spins."]}, "run_times": {"relaxation_and_ground_state": ["The learned potential PET-MAD, first guess at the structure, which DFT may not use (4 atoms): 9 s on 4 vCPUs (AMD EPYC).", "r²SCAN single point, 11 runs: from 6 s (4 atoms, 100 k-points, spin-polarised) to 22 s (8 atoms, 192 k-points, spin-polarised, light settings) on 4 vCPUs (AMD EPYC), summing to 1.8 min.", "r²SCAN relaxation (4 atoms, 384 k-points, 6 steps): 11 s on 4 vCPUs (AMD EPYC).", "r²SCAN relaxation (4 atoms, 2,250 k-points, 6 steps): 11 s on 16 vCPUs (AMD EPYC).", "r²SCAN single point with band energies (4 atoms, 486 k-points, bands at 234 k-points): 13 s on 4 vCPUs (AMD EPYC).", "Together these used 12 vCPU-minutes."]}}